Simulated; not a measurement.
{"material": "amorphous Ge₂₃S₇₇", "family": "selector and phase-change alloys", "design": {"base": "S", "second": "Ge", "second_percent": 23, "third": null, "third_percent": 0, "fourth": null, "fourth_percent": 0}, "nominal_atomic_percent": {"Ge": 23.0, "S": 77.0}, "method": "One cell of this glass, which learned potentials quenched from the melt and DFT then relaxed. One cell's values scatter about the glass's. The melts were cooled under a load, which was chosen to bring six trial glasses near their measured densities. So fast a quench leaves more disorder than a real glass has, and the composition may really crystallise or unmix. VASP then calculated the cells in r²SCAN+rVV10 at one k-point, without spin. A cell counts as relaxed if no force is over 0.15 eV/Å. A learned potential proposes how the ions follow a strain or a field, and directions in which it slides are pinned. That can leave one cell's modulus a fifth too high. The moduli are Voigt's averages, an upper bound. Neighbours are counted within 0.4 Å of the sum of their covalent radii but not across four-membered rings, and their means are over the atoms. The mean bond length averages each kind of bond's median. The formation energy is from the elements' crystals and molecules, whose runs had their own cutoff and k-meshes, with no correction. The electrons' responses are plain r²SCAN's. The spectrum is of independent electrons on a finer mesh, with the empty bands raised by HSE06's shift. Tauc's line is fitted where α is 100,000 to 400,000 per cm. The index is at 1550 nm, from that spectrum alone. The index leaves out the defects' absorption, below the Tauc gap or under 0.25 eV in r²SCAN. A nearly gapless cell's index can be a fifth from the others'.", "check_against_measurements": {"summary": "Against measurements on chalcogenide films and glasses, this method's mean error, and its root-mean-square error in a change, were: density 3% low and 4% (32 cases, and 1 with no value); Young's modulus 14% low and 20% (32 cases); index 7% high and 11% (18 cases); dielectric constant κ 4% high and 24% (8 cases, and 2 with no value); Tauc gap 22% low and 29% (27 cases). Over amorphous materials of all sorts, they were 1% high and 2% for 50 bond lengths, and 1% high and 13% for 53 coordination numbers. Between like materials the Tauc gap did no better than predicting no change. There were too few cases to judge dielectric constant κ. No formation energy or thermal conductivity was compared.", "properties": {"density": {"bar": "met", "least_change_taken_as_resolved": "10%"}, "Young's modulus": {"bar": "missed, with an error in a change of 20%, against a bar of 13% and 44% for predicting no change", "least_change_taken_as_resolved": "22%"}, "refractive index": {"bar": "missed, with an error in a change of 11%, against a bar of 3.5% and 22% for predicting no change", "least_change_taken_as_resolved": "13%"}, "mean bond length": {"bar": "missed, with an error in a change of 2.7% among films, against a bar of 2% and 22% for predicting no change", "least_change_taken_as_resolved": "4%"}, "mean coordination number": {"bar": "missed, with an error in a change of 13% (15% among films), against a bar of 10% and 69% for predicting no change", "least_change_taken_as_resolved": "17%"}}, "failed": {"Tauc gap, between like materials": "an error in a change of 29%, against a bar of 9% and 24% for predicting no change"}}, "atoms_in_the_cell": {"Ge": 23, "S": 77}, "density_g_per_cm3": 2.499, "youngs_modulus_gpa": 13.671, "mean_coordination": 2.46, "mean_bond_length_angstrom": 2.19, "formation_energy_ev_per_atom": -0.184, "static_dielectric_constant": 5.601, "refractive_index": 2.063, "tauc_gap_ev": 2.6, "bulk_modulus_gpa": 10.489, "shear_modulus_gpa": 5.329, "electronic_dielectric_constant": 4.346, "hse06_gap_between_levels_at_gamma_ev": 2.658, "failures": [], "structure_from_the_learned_potential": {"cubic_cell_side_angstrom": 13.985, "positions_angstrom": {"Ge": [[1.776, 12.84, 13.909], [4.558, 13.347, 13.404], [8.144, 9.782, 12.311], [12.727, 6.149, 7.536], [12.152, 11.127, 8.56], [0.355, 8.527, 9.658], [10.074, 12.398, 11.046], [9.167, 2.123, 7.167], [13.044, 11.171, 5.339], [3.783, 1.606, 8.169], [6.573, 13.775, 7.507], [3.503, 12.856, 6.149], [6.529, 7.024, 13.758], [12.852, 13.943, 12.526], [10.163, 3.635, 4.862], [6.531, 12.525, 10.738], [4.583, 9.964, 4.657], [9.657, 1.661, 1.853], [2.279, 4.354, 6.819], [1.813, 11.669, 3.326], [1.96, 7.755, 12.443], [7.788, 9.499, 1.719], [12.793, 2.822, 12.992]], "S": [[1.067, 9.335, 13.775], [6.143, 10.666, 11.929], [2.019, 13.487, 4.599], [10.407, 13.102, 4.078], [8.063, 3.249, 5.548], [10.904, 3.901, 13.538], [6.742, 1.371, 0.569], [2.162, 9.837, 9.965], [9.461, 10.293, 10.603], [5.512, 7.119, 8.74], [2.754, 2.564, 9.921], [13.141, 1.132, 0.422], [5.818, 8.745, 0.969], [0.484, 12.257, 1.629], [11.143, 12.588, 12.977], [7.503, 6.359, 2.887], [6.826, 10.324, 4.778], [3.435, 8.574, 10.965], [8.326, 13.751, 11.198], [9.118, 2.651, 9.368], [6.295, 11.86, 8.62], [11.395, 9.678, 5.617], [10.387, 13.484, 2.066], [8.75, 4.633, 9.657], [12.484, 8.396, 1.584], [7.366, 5.382, 1.087], [12.323, 13.27, 4.794], [4.907, 13.946, 11.295], [4.895, 6.176, 12.463], [2.787, 13.612, 8.11], [11.444, 13.057, 9.423], [2.835, 7.488, 5.849], [7.642, 8.358, 7.052], [10.458, 10.711, 7.12], [11.221, 2.381, 6.346], [10.493, 5.664, 10.052], [0.248, 7.808, 7.56], [8.116, 7.547, 12.275], [7.347, 7.933, 9.073], [2.985, 0.714, 0.232], [9.092, 10.475, 0.21], [7.735, 6.423, 6.488], [8.945, 7.794, 2.677], [0.345, 3.238, 7.136], [10.847, 6.925, 8.468], [12.543, 1.658, 11.109], [8.744, 13.923, 7.105], [3.199, 6.289, 13.634], [12.436, 6.371, 1.558], [13.962, 11.517, 7.369], [7.351, 11.246, 3.048], [9.651, 2.283, 13.63], [3.701, 2.77, 6.251], [3.574, 10.663, 6.508], [12.594, 5.873, 5.292], [0.371, 6.868, 11.146], [0.648, 12.744, 11.996], [12.562, 9.727, 10.232], [3.823, 4.301, 9.798], [0.554, 5.99, 1.731], [4.645, 7.738, 4.863], [2.018, 5.788, 5.086], [0.648, 4.09, 13.037], [7.445, 1.786, 2.428], [0.592, 10.038, 4.213], [2.726, 5.609, 8.647], [0.768, 4.089, 1.135], [10.857, 3.27, 2.792], [3.786, 10.813, 2.747], [10.572, 5.839, 5.025], [5.972, 1.603, 8.632], [5.478, 13.702, 5.551], [5.966, 5.614, 7.338], [3.453, 11.429, 13.528], [6.49, 13.293, 0.518], [13.388, 4.279, 8.614], [13.012, 9.099, 13.716]]}}, "structure_relaxed_by_dft": {"cubic_cell_side_angstrom": 14.011, "positions_angstrom": {"Ge": [[1.798, 12.828, 13.939], [4.606, 13.323, 13.466], [8.182, 9.828, 12.35], [12.708, 6.12, 7.528], [12.143, 11.149, 8.592], [0.322, 8.552, 9.644], [10.109, 12.441, 11.088], [9.146, 2.106, 7.163], [13.016, 11.268, 5.353], [3.773, 1.582, 8.216], [6.568, 13.764, 7.539], [3.506, 12.838, 6.166], [6.569, 7.082, 13.766], [12.886, 13.99, 12.581], [10.133, 3.671, 4.879], [6.548, 12.526, 10.773], [4.559, 9.918, 4.665], [9.701, 1.694, 1.841], [2.249, 4.374, 6.889], [1.793, 11.659, 3.347], [2.022, 7.79, 12.385], [7.802, 9.561, 1.734], [12.869, 2.863, 13.035]], "S": [[1.107, 9.359, 13.738], [6.154, 10.648, 11.942], [2.02, 13.485, 4.613], [10.409, 13.226, 4.102], [8.028, 3.223, 5.55], [10.983, 3.952, 13.597], [6.921, 1.262, 0.495], [2.095, 9.907, 9.96], [9.471, 10.35, 10.619], [5.567, 7.086, 8.702], [2.793, 2.527, 9.995], [13.198, 1.164, 0.448], [5.837, 8.793, 0.963], [0.485, 12.233, 1.622], [11.168, 12.635, 13.03], [7.509, 6.441, 2.863], [6.806, 10.224, 4.78], [3.437, 8.646, 10.867], [8.332, 13.766, 11.263], [9.093, 2.63, 9.362], [6.301, 11.847, 8.657], [11.364, 9.777, 5.607], [10.399, 13.531, 2.073], [8.741, 4.623, 9.628], [12.593, 8.438, 1.541], [7.41, 5.446, 1.07], [12.336, 13.379, 4.801], [4.952, 13.974, 11.363], [4.982, 6.293, 12.38], [2.802, 13.592, 8.135], [11.473, 13.106, 9.458], [2.77, 7.494, 5.882], [7.679, 8.371, 7.098], [10.434, 10.722, 7.171], [11.208, 2.436, 6.381], [10.481, 5.636, 10.036], [0.177, 7.821, 7.546], [8.232, 7.594, 12.35], [7.428, 7.88, 9.119], [3.023, 0.666, 0.267], [9.108, 10.564, 0.224], [7.695, 6.517, 6.358], [8.968, 7.867, 2.683], [0.326, 3.24, 7.201], [10.83, 6.911, 8.467], [12.573, 1.675, 11.16], [8.745, 13.917, 7.126], [3.269, 6.276, 13.529], [12.515, 6.416, 1.57], [13.942, 11.581, 7.39], [7.326, 11.267, 3.108], [9.733, 2.331, 13.638], [3.713, 2.8, 6.331], [3.539, 10.639, 6.514], [12.585, 5.839, 5.272], [0.377, 6.896, 11.143], [0.645, 12.771, 12.035], [12.566, 9.751, 10.272], [3.833, 4.285, 9.786], [0.59, 6.003, 1.733], [4.591, 7.697, 4.893], [1.93, 5.793, 5.147], [0.737, 4.083, 13.039], [7.491, 1.802, 2.387], [0.519, 10.067, 4.242], [2.636, 5.589, 8.733], [0.821, 4.116, 1.118], [10.916, 3.272, 2.833], [3.753, 10.773, 2.751], [10.556, 5.878, 5.048], [5.976, 1.571, 8.661], [5.486, 13.682, 5.567], [6.044, 5.592, 7.413], [3.463, 11.411, 13.508], [6.526, 13.236, 0.577], [13.373, 4.288, 8.664], [13.082, 9.104, 13.675]]}}, "run_times": ["melt and quench on a learned NEP in LAMMPS, and an anneal on PET-MAD-S 1.6, 6 runs (100 atoms): 1,222 to 1,445 s each on 4 vCPUs (AMD EPYC).", "r²SCAN+rVV10 relaxation in VASP, 6 runs (100 atoms): 386 to 576 s each on 16 vCPUs (AMD EPYC).", "r²SCAN response to a field in VASP, 4 runs (100 atoms): 955 to 3,408 s each on 16 vCPUs (AMD EPYC, Intel Xeon).", "r²SCAN+rVV10 force constants in VASP, 4 runs (100 atoms): 609 to 1,953 s each on 16 vCPUs (AMD EPYC).", "r²SCAN+rVV10 elastic constants in VASP, 6 runs (100 atoms): 952 to 1,793 s each on 16 vCPUs (AMD EPYC).", "HSE06 levels in VASP, 4 runs (100 atoms): 140 to 211 s each on 16 vCPUs (AMD EPYC, Intel Xeon).", "r²SCAN optical spectrum in VASP, 4 runs (100 atoms): 555 to 1,310 s each on 16 vCPUs (AMD EPYC, Intel Xeon)."]}